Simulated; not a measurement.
{"material": "monolayer SnSe₂ on W(110)", "family": "contacts to monolayer semiconductors", "design": {"channel": "SnSe2", "contact": "W", "face": null}, "system": "monolayer SnSe₂ on W(110)", "channel": "SnSe₂", "contact": "W", "contact_structure": "bcc", "contact_face": "(110)", "method": "One unstrained sheet on a slab of the contact, relaxed in r²SCAN+rVV10 by our DFT code, with 0.1 eV of Gaussian smearing, from a structure that the learned potential PET-MAD had chosen and relaxed. The free sheet's HSE06 band edges, with spin–orbit shifts from r²SCAN in VASP, are placed by the electrostatic potential at the sheet's innermost atoms. The values are the cells' weighted mean.", "check_against_measurements": {"summary": "Against published spectra of 18 monolayers on clean conductors (such as those of Bruix et al.), hole barriers were 0.20 eV off (root mean square, and 0.64 at worst), and the change from one channel to another 0.13 eV off, while three monolayer transistors' electron barriers (Xing et al. and Liu et al.) were 0.16 to 0.63 eV under the calculated ones. The change from one contact to another is much less sure: in those spectra it was 0.23 eV off, no better than predicting no change (0.20), and in devices, mostly of thicker flakes that were calculated as one sheet, it was 0.34 eV off against 0.42, a gain that rests on one laboratory's series, with only 5 of 14 large calculated changes measured at half their size or more. One more measured contact gave no result, as its relaxation didn't settle. A later comparison, with one spectrum each of MoSSe, WSSe, PtTe₂, phosphorene, arsenene and PbI₂ (such as that of Sakano et al.), was worse: their hole barriers were 0.38 eV off (0.73 for phosphorene), and a change of channel 0.41 eV, against 0.73 for predicting none. Beyond those, only the dichalcogenides of Mo and W, PtSe₂, InSe and GaSe were compared. The other properties, the metallic compounds and most of the other contacts weren't.", "properties": {"electron barrier": {"bar": "missed, with an error of 0.23 eV in a change of contact in spectra, against 0.20 for predicting no change, though it met the bar in devices and, over all the spectra, for a change of channel", "least_change_taken_as_resolved": "0.45 eV"}, "hole barrier": {"bar": "missed, with an error of 0.23 eV in a change of contact in spectra, against 0.20 for predicting no change, though it met the bar in devices and, over all the spectra, for a change of channel", "least_change_taken_as_resolved": "0.45 eV"}}, "failed": {"a barrier's change between two contacts, against spectra": "an error in a change of 0.23 eV, against a bar of 0.40 and 0.20 for predicting no change, though it beat that against devices"}}, "limits": "This is an ideal, clean and static contact to an undoped sheet, unlike a metal that is evaporated straight onto one. The free sheet's edges are moved rigidly, which leaves out the contact's screening of the gap and the mixing of their states. Barriers read from transistors can be far lower. Only pure Fe, Co and Ni have spin, and no charge density wave is looked for, though a contact's free top layer can relax into one. The sheet can shift one thin slab's work function by up to about 0.3 eV.", "caution": "Some of these results are doubtful; see the notes after them.", "definitions": "The electron barrier is the sheet's conduction edge less the Fermi level, and the hole barrier the Fermi level less its valence edge. The spacing is between the two facing planes of atoms. The work of separation parts the two without letting either relax.", "free_sheet": {"structure": "1T", "lattice_A": [3.816, 3.816], "ionisation_energy_eV": 6.482, "electron_affinity_eV": 5.047}, "values": {"electron_barrier_eV": 0.413, "hole_barrier_eV": 1.022, "work_function_of_slab_underside_eV": 5.024, "vacuum_level_change_on_adding_sheet_eV": 0.411, "rigid_work_of_separation_J_per_m2": 6.27, "spacing_between_outer_planes_A": 1.935}, "cells": [{"contact_thickness": "4 planes", "contact_strains": [0.0219, -0.0297], "area_A2": 126.12, "weight": 0.5, "values": {"electron_barrier_eV": 0.401, "hole_barrier_eV": 1.034, "work_function_of_slab_underside_eV": 5.032, "vacuum_level_change_on_adding_sheet_eV": 0.391, "rigid_work_of_separation_J_per_m2": 6.277, "spacing_between_outer_planes_A": 1.934}, "largest_force_eV_per_A": 0.026, "structure_from_learned_potential": {"cell_A": [[-1.908, 9.915, 0.0], [-11.449, -6.61, 0.0], [0.0, 0.0, 27.794]], "symbols": ["Sn", "Se", "Se", "Sn", "Se", "Se", "Sn", "Se", "Se", "Sn", "Se", "Se", "Sn", "Se", "Se", "Sn", "Se", "Se", "Sn", "Se", "Se", "Sn", "Se", "Se", "Sn", "Se", "Se", "Sn", "Se", "Se", "W", "W", "W", "W", "W", "W", "W", "W", "W", "W", "W", "W", "W", "W", "W", "W", "W", "W", "W", "W", "W", "W", "W", "W", "W", "W", "W", "W", "W", "W", "W", "W", "W", "W", "W", "W", "W", "W", "W", "W", "W", "W", "W", "W", "W", "W", "W", "W", "W", "W", "W", "W", "W", "W", "W", "W", "W", "W", "W", "W", "W", "W", "W", "W", "W", "W", "W", "W", "W", "W", "W", "W"], "positions_A": [[-18.307, -0.754, 19.193], [-18.397, 1.421, 20.788], [-16.404, -0.239, 15.657], [-20.095, 2.544, 19.008], [-20.314, 4.727, 20.576], [-18.01, 3.87, 15.518], [-14.62, -0.734, 19.18], [-14.5, 1.424, 20.794], [-13.054, -0.377, 15.498], [-16.446, 2.501, 19.274], [-16.416, 4.746, 20.764], [-14.627, 3.749, 15.672], [-18.301, 5.86, 19.19], [-18.361, 8.027, 20.791], [-16.474, 6.7, 15.529], [-12.768, 2.443, 18.983], [-12.597, 4.744, 20.37], [-11.299, 2.41, 15.494], [-14.654, 5.796, 18.993], [-14.461, 8.043, 20.469], [-12.874, 6.735, 15.659], [-8.766, 2.578, 18.939], [-8.872, 4.726, 20.568], [-6.687, 3.5, 15.683], [-10.645, 5.746, 18.795], [-10.738, 8.011, 20.255], [-8.257, 7.65, 15.49], [-12.67, 9.157, 18.769], [-12.619, 11.319, 20.379], [-10.164, 10.456, 15.676], [-3.505, 7.13, 13.702], [-2.322, 4.766, 13.558], [-1.173, 2.378, 13.876], [0.078, -0.015, 13.638], [-6.314, 6.818, 13.628], [-5.082, 4.408, 13.865], [-3.928, 2.023, 13.565], [-2.733, -0.328, 13.707], [-7.89, 4.055, 13.581], [-6.665, 1.642, 13.876], [-5.489, -0.755, 13.572], [-10.556, 3.74, 13.562], [-9.489, 1.312, 13.657], [-8.244, -1.082, 13.704], [-7.141, -3.541, 13.553], [-12.17, 0.924, 13.582], [-11.057, -1.49, 13.703], [-9.806, -3.858, 13.578], [-2.703, 8.538, 11.405], [-1.537, 6.151, 11.405], [-11.82, -2.846, 11.405], [-10.654, -5.233, 11.405], [-3.551, -1.744, 11.405], [-4.293, 5.784, 11.405], [-3.127, 3.397, 11.405], [-1.961, 1.01, 11.405], [-7.049, 5.416, 11.405], [-5.883, 3.03, 11.405], [-4.717, 0.643, 11.405], [-9.806, 5.049, 11.405], [-8.639, 2.662, 11.405], [-7.473, 0.275, 11.405], [-6.307, -2.112, 11.405], [-11.396, 2.295, 11.405], [-10.23, -0.092, 11.405], [-9.063, -2.479, 11.405], [0.0, 0.0, 9.164], [-12.191, 0.918, 9.164], [-11.024, -1.469, 9.164], [-9.858, -3.856, 9.164], [-2.756, -0.367, 9.164], [-3.498, 7.161, 9.164], [-2.332, 4.774, 9.164], [-1.166, 2.387, 9.164], [-6.254, 6.793, 9.164], [-5.088, 4.407, 9.164], [-3.922, 2.02, 9.164], [-7.102, -3.488, 9.164], [-7.844, 4.039, 9.164], [-6.678, 1.652, 9.164], [-5.512, -0.734, 9.164], [-10.6, 3.672, 9.164], [-9.434, 1.285, 9.164], [-8.268, -1.102, 9.164], [-10.654, -5.233, 7.0], [-11.396, 2.295, 7.0], [-10.23, -0.092, 7.0], [-9.063, -2.479, 7.0], [-1.961, 1.01, 7.0], [-2.703, 8.538, 7.0], [-1.537, 6.151, 7.0], [-11.82, -2.846, 7.0], [-3.551, -1.744, 7.0], [-4.293, 5.784, 7.0], [-3.127, 3.397, 7.0], [-6.307, -2.112, 7.0], [-7.049, 5.416, 7.0], [-5.883, 3.03, 7.0], [-4.717, 0.643, 7.0], [-9.806, 5.049, 7.0], [-8.639, 2.662, 7.0], [-7.473, 0.275, 7.0]]}, "structure_after_dft": {"cell_A": [[-1.908, 9.915, 0.0], [-11.449, -6.61, 0.0], [0.0, 0.0, 27.794]], "symbols": ["Sn", "Se", "Se", "Sn", "Se", "Se", "Sn", "Se", "Se", "Sn", "Se", "Se", "Sn", "Se", "Se", "Sn", "Se", "Se", "Sn", "Se", "Se", "Sn", "Se", "Se", "Sn", "Se", "Se", "Sn", "Se", "Se", "W", "W", "W", "W", "W", "W", "W", "W", "W", "W", "W", "W", "W", "W", "W", "W", "W", "W", "W", "W", "W", "W", "W", "W", "W", "W", "W", "W", "W", "W", "W", "W", "W", "W", "W", "W", "W", "W", "W", "W", "W", "W", "W", "W", "W", "W", "W", "W", "W", "W", "W", "W", "W", "W", "W", "W", "W", "W", "W", "W", "W", "W", "W", "W", "W", "W", "W", "W", "W", "W", "W", "W"], "positions_A": [[-18.349, -0.752, 19.052], [-18.38, 1.435, 20.639], [-16.389, -0.218, 15.672], [-20.144, 2.565, 18.93], [-20.312, 4.749, 20.503], [-17.982, 3.87, 15.555], [-14.604, -0.735, 19.05], [-14.534, 1.441, 20.65], [-13.029, -0.408, 15.536], [-16.455, 2.5, 19.076], [-16.43, 4.739, 20.584], [-14.615, 3.754, 15.695], [-18.337, 5.863, 19.038], [-18.375, 8.037, 20.637], [-16.478, 6.701, 15.552], [-12.729, 2.436, 18.904], [-12.609, 4.76, 20.262], [-11.285, 2.398, 15.516], [-14.645, 5.841, 18.862], [-14.476, 8.052, 20.407], [-12.866, 6.745, 15.684], [-8.816, 2.574, 18.896], [-8.879, 4.745, 20.5], [-6.681, 3.491, 15.708], [-10.637, 5.782, 18.711], [-10.741, 8.014, 20.243], [-8.207, 7.635, 15.508], [-12.656, 9.188, 18.748], [-12.634, 11.329, 20.401], [-10.154, 10.436, 15.668], [-3.52, 7.129, 13.71], [-2.335, 4.758, 13.582], [-1.175, 2.377, 13.868], [0.078, -0.024, 13.647], [-6.307, 6.82, 13.631], [-5.088, 4.398, 13.861], [-3.919, 2.025, 13.591], [-2.716, -0.33, 13.733], [-7.9, 4.057, 13.623], [-6.665, 1.671, 13.861], [-5.452, -0.73, 13.602], [-10.555, 3.728, 13.589], [-9.491, 1.298, 13.652], [-8.26, -1.074, 13.692], [-7.14, -3.524, 13.587], [-12.186, 0.896, 13.622], [-11.049, -1.51, 13.7], [-9.797, -3.862, 13.614], [-2.703, 8.538, 11.441], [-1.537, 6.151, 11.441], [-11.82, -2.846, 11.441], [-10.654, -5.233, 11.441], [-3.551, -1.744, 11.441], [-4.293, 5.784, 11.441], [-3.127, 3.397, 11.441], [-1.961, 1.01, 11.441], [-7.049, 5.416, 11.441], [-5.883, 3.03, 11.441], [-4.717, 0.643, 11.441], [-9.806, 5.049, 11.441], [-8.639, 2.662, 11.441], [-7.473, 0.275, 11.441], [-6.307, -2.112, 11.441], [-11.396, 2.295, 11.441], [-10.23, -0.092, 11.441], [-9.063, -2.479, 11.441], [0.0, 0.0, 9.195], [-12.191, 0.918, 9.195], [-11.024, -1.469, 9.195], [-9.858, -3.856, 9.195], [-2.756, -0.367, 9.195], [-3.498, 7.161, 9.195], [-2.332, 4.774, 9.195], [-1.166, 2.387, 9.195], [-6.254, 6.793, 9.195], [-5.088, 4.407, 9.195], [-3.922, 2.02, 9.195], [-7.102, -3.488, 9.195], [-7.844, 4.039, 9.195], [-6.678, 1.652, 9.195], [-5.512, -0.734, 9.195], [-10.6, 3.672, 9.195], [-9.434, 1.285, 9.195], [-8.268, -1.102, 9.195], [-10.654, -5.233, 7.02], [-11.396, 2.295, 7.02], [-10.23, -0.092, 7.02], [-9.063, -2.479, 7.02], [-1.961, 1.01, 7.02], [-2.703, 8.538, 7.02], [-1.537, 6.151, 7.02], [-11.82, -2.846, 7.02], [-3.551, -1.744, 7.02], [-4.293, 5.784, 7.02], [-3.127, 3.397, 7.02], [-6.307, -2.112, 7.02], [-7.049, 5.416, 7.02], [-5.883, 3.03, 7.02], [-4.717, 0.643, 7.02], [-9.806, 5.049, 7.02], [-8.639, 2.662, 7.02], [-7.473, 0.275, 7.02]]}}, {"contact_thickness": "5 planes", "contact_strains": [0.0219, -0.0297], "area_A2": 126.12, "weight": 0.5, "values": {"electron_barrier_eV": 0.425, "hole_barrier_eV": 1.01, "work_function_of_slab_underside_eV": 5.017, "vacuum_level_change_on_adding_sheet_eV": 0.432, "rigid_work_of_separation_J_per_m2": 6.263, "spacing_between_outer_planes_A": 1.936}, "largest_force_eV_per_A": 0.033, "structure_from_learned_potential": {"cell_A": [[-1.908, 9.915, 0.0], [-11.449, -6.61, 0.0], [0.0, 0.0, 30.06]], "symbols": ["Sn", "Se", "Se", "Sn", "Se", "Se", "Sn", "Se", "Se", "Sn", "Se", "Se", "Sn", "Se", "Se", "Sn", "Se", "Se", "Sn", "Se", "Se", "Sn", "Se", "Se", "Sn", "Se", "Se", "Sn", "Se", "Se", "W", "W", "W", "W", "W", "W", "W", "W", "W", "W", "W", "W", "W", "W", "W", "W", "W", "W", "W", "W", "W", "W", "W", "W", "W", "W", "W", "W", "W", "W", "W", "W", "W", "W", "W", "W", "W", "W", "W", "W", "W", "W", "W", "W", "W", "W", "W", "W", "W", "W", "W", "W", "W", "W", "W", "W", "W", "W", "W", "W", "W", "W", "W", "W", "W", "W", "W", "W", "W", "W", "W", "W", "W", "W", "W", "W", "W", "W", "W", "W", "W", "W", "W", "W", "W", "W", "W", "W", "W", "W"], "positions_A": [[-9.596, -3.014, 20.922], [-9.52, -0.877, 22.57], [-7.11, -1.835, 17.942], [-11.605, 0.143, 21.197], [-11.419, 2.484, 22.51], [-10.141, 0.038, 17.75], [-5.522, -3.009, 21.194], [-5.787, -0.854, 22.796], [-3.583, -1.768, 17.787], [-7.574, 0.301, 21.135], [-7.698, 2.462, 22.746], [-5.469, 1.232, 17.902], [-9.451, 3.444, 20.926], [-9.552, 5.727, 22.356], [-7.059, 5.229, 17.752], [-3.747, 0.289, 21.459], [-3.831, 2.466, 23.037], [-2.054, 1.066, 17.762], [-5.66, 3.596, 21.41], [-5.782, 5.766, 23.012], [-3.649, 5.193, 17.91], [-0.171, 0.218, 21.198], [0.073, 2.482, 22.635], [1.636, 1.062, 17.9], [-2.025, 3.632, 21.4], [-1.865, 5.764, 23.05], [-0.398, 3.815, 17.738], [-3.808, 6.883, 21.557], [-3.776, 9.117, 23.06], [-1.97, 8.098, 17.963], [-3.498, 7.158, 16.12], [-2.274, 4.749, 15.888], [-1.198, 2.387, 15.814], [-0.038, -0.019, 16.114], [-6.272, 6.781, 15.817], [-5.082, 4.432, 15.947], [-3.938, 1.981, 15.955], [-2.77, -0.386, 15.816], [-7.882, 3.996, 15.8], [-6.731, 1.678, 15.823], [-5.528, -0.753, 16.14], [-10.552, 3.677, 15.828], [-9.394, 1.363, 15.816], [-8.325, -1.066, 15.91], [-7.089, -3.463, 15.96], [-12.121, 0.918, 15.906], [-11.0, -1.449, 15.835], [-9.902, -3.868, 15.947], [-2.703, 8.538, 13.659], [-1.537, 6.151, 13.659], [-11.82, -2.846, 13.659], [-10.654, -5.233, 13.659], [-3.551, -1.744, 13.659], [-4.293, 5.784, 13.659], [-3.127, 3.397, 13.659], [-1.961, 1.01, 13.659], [-7.049, 5.416, 13.659], [-5.883, 3.03, 13.659], [-4.717, 0.643, 13.659], [-9.806, 5.049, 13.659], [-8.639, 2.662, 13.659], [-7.473, 0.275, 13.659], [-6.307, -2.112, 13.659], [-11.396, 2.295, 13.659], [-10.23, -0.092, 13.659], [-9.063, -2.479, 13.659], [0.0, 0.0, 11.41], [-12.191, 0.918, 11.41], [-11.024, -1.469, 11.41], [-9.858, -3.856, 11.41], [-2.756, -0.367, 11.41], [-3.498, 7.161, 11.41], [-2.332, 4.774, 11.41], [-1.166, 2.387, 11.41], [-6.254, 6.793, 11.41], [-5.088, 4.407, 11.41], [-3.922, 2.02, 11.41], [-7.102, -3.488, 11.41], [-7.844, 4.039, 11.41], [-6.678, 1.652, 11.41], [-5.512, -0.734, 11.41], [-10.6, 3.672, 11.41], [-9.434, 1.285, 11.41], [-8.268, -1.102, 11.41], [-10.654, -5.233, 9.162], [-11.396, 2.295, 9.162], [-10.23, -0.092, 9.162], [-9.063, -2.479, 9.162], [-1.961, 1.01, 9.162], [-2.703, 8.538, 9.162], [-1.537, 6.151, 9.162], [-11.82, -2.846, 9.162], [-3.551, -1.744, 9.162], [-4.293, 5.784, 9.162], [-3.127, 3.397, 9.162], [-6.307, -2.112, 9.162], [-7.049, 5.416, 9.162], [-5.883, 3.03, 9.162], [-4.717, 0.643, 9.162], [-9.806, 5.049, 9.162], [-8.639, 2.662, 9.162], [-7.473, 0.275, 9.162], [-9.858, -3.856, 7.0], [-10.6, 3.672, 7.0], [-9.434, 1.285, 7.0], [-8.268, -1.102, 7.0], [-1.166, 2.387, 7.0], [0.0, 0.0, 7.0], [-12.191, 0.918, 7.0], [-11.024, -1.469, 7.0], [-2.756, -0.367, 7.0], [-3.498, 7.161, 7.0], [-2.332, 4.774, 7.0], [-5.512, -0.734, 7.0], [-6.254, 6.793, 7.0], [-5.088, 4.407, 7.0], [-3.922, 2.02, 7.0], [-7.102, -3.488, 7.0], [-7.844, 4.039, 7.0], [-6.678, 1.652, 7.0]]}, "structure_after_dft": {"cell_A": [[-1.908, 9.915, 0.0], [-11.449, -6.61, 0.0], [0.0, 0.0, 30.06]], "symbols": ["Sn", "Se", "Se", "Sn", "Se", "Se", "Sn", "Se", "Se", "Sn", "Se", "Se", "Sn", "Se", "Se", "Sn", "Se", "Se", "Sn", "Se", "Se", "Sn", "Se", "Se", "Sn", "Se", "Se", "Sn", "Se", "Se", "W", "W", "W", "W", "W", "W", "W", "W", "W", "W", "W", "W", "W", "W", "W", "W", "W", "W", "W", "W", "W", "W", "W", "W", "W", "W", "W", "W", "W", "W", "W", "W", "W", "W", "W", "W", "W", "W", "W", "W", "W", "W", "W", "W", "W", "W", "W", "W", "W", "W", "W", "W", "W", "W", "W", "W", "W", "W", "W", "W", "W", "W", "W", "W", "W", "W", "W", "W", "W", "W", "W", "W", "W", "W", "W", "W", "W", "W", "W", "W", "W", "W", "W", "W", "W", "W", "W", "W", "W", "W"], "positions_A": [[-9.58, -2.986, 20.906], [-9.534, -0.842, 22.557], [-7.105, -1.836, 17.932], [-11.575, 0.176, 21.112], [-11.424, 2.506, 22.457], [-10.132, 0.023, 17.764], [-5.585, -2.992, 21.133], [-5.794, -0.822, 22.723], [-3.58, -1.759, 17.806], [-7.609, 0.308, 21.061], [-7.685, 2.496, 22.641], [-5.475, 1.256, 17.915], [-9.47, 3.516, 20.872], [-9.568, 5.752, 22.392], [-7.06, 5.245, 17.762], [-3.775, 0.289, 21.325], [-3.851, 2.487, 22.883], [-2.052, 1.053, 17.788], [-5.677, 3.616, 21.24], [-5.762, 5.776, 22.865], [-3.671, 5.199, 17.911], [-0.155, 0.269, 21.121], [0.055, 2.518, 22.593], [1.639, 1.079, 17.898], [-2.013, 3.631, 21.267], [-1.896, 5.788, 22.897], [-0.445, 3.821, 17.778], [-3.822, 6.925, 21.385], [-3.796, 9.132, 22.935], [-1.964, 8.111, 17.964], [-3.482, 7.179, 16.112], [-2.283, 4.742, 15.892], [-1.221, 2.384, 15.846], [-0.016, -0.027, 16.102], [-6.247, 6.812, 15.825], [-5.063, 4.433, 15.943], [-3.949, 1.993, 15.958], [-2.769, -0.37, 15.836], [-7.861, 4.024, 15.814], [-6.752, 1.687, 15.847], [-5.517, -0.736, 16.118], [-10.527, 3.664, 15.848], [-9.409, 1.334, 15.818], [-8.329, -1.084, 15.896], [-7.098, -3.45, 15.949], [-12.123, 0.902, 15.898], [-11.012, -1.492, 15.87], [-9.88, -3.896, 15.922], [-2.703, 8.538, 13.679], [-1.537, 6.151, 13.679], [-11.82, -2.846, 13.679], [-10.654, -5.233, 13.679], [-3.551, -1.744, 13.679], [-4.293, 5.784, 13.679], [-3.127, 3.397, 13.679], [-1.961, 1.01, 13.679], [-7.049, 5.416, 13.679], [-5.883, 3.03, 13.679], [-4.717, 0.643, 13.679], [-9.806, 5.049, 13.679], [-8.639, 2.662, 13.679], [-7.473, 0.275, 13.679], [-6.307, -2.112, 13.679], [-11.396, 2.295, 13.679], [-10.23, -0.092, 13.679], [-9.063, -2.479, 13.679], [0.0, 0.0, 11.441], [-12.191, 0.918, 11.441], [-11.024, -1.469, 11.441], [-9.858, -3.856, 11.441], [-2.756, -0.367, 11.441], [-3.498, 7.161, 11.441], [-2.332, 4.774, 11.441], [-1.166, 2.387, 11.441], [-6.254, 6.793, 11.441], [-5.088, 4.407, 11.441], [-3.922, 2.02, 11.441], [-7.102, -3.488, 11.441], [-7.844, 4.039, 11.441], [-6.678, 1.652, 11.441], [-5.512, -0.734, 11.441], [-10.6, 3.672, 11.441], [-9.434, 1.285, 11.441], [-8.268, -1.102, 11.441], [-10.654, -5.233, 9.191], [-11.396, 2.295, 9.191], [-10.23, -0.092, 9.191], [-9.063, -2.479, 9.191], [-1.961, 1.01, 9.191], [-2.703, 8.538, 9.191], [-1.537, 6.151, 9.191], [-11.82, -2.846, 9.191], [-3.551, -1.744, 9.191], [-4.293, 5.784, 9.191], [-3.127, 3.397, 9.191], [-6.307, -2.112, 9.191], [-7.049, 5.416, 9.191], [-5.883, 3.03, 9.191], [-4.717, 0.643, 9.191], [-9.806, 5.049, 9.191], [-8.639, 2.662, 9.191], [-7.473, 0.275, 9.191], [-9.858, -3.856, 7.016], [-10.6, 3.672, 7.016], [-9.434, 1.285, 7.016], [-8.268, -1.102, 7.016], [-1.166, 2.387, 7.016], [0.0, 0.0, 7.016], [-12.191, 0.918, 7.016], [-11.024, -1.469, 7.016], [-2.756, -0.367, 7.016], [-3.498, 7.161, 7.016], [-2.332, 4.774, 7.016], [-5.512, -0.734, 7.016], [-6.254, 6.793, 7.016], [-5.088, 4.407, 7.016], [-3.922, 2.02, 7.016], [-7.102, -3.488, 7.016], [-7.844, 4.039, 7.016], [-6.678, 1.652, 7.016]]}}], "notes_on_the_results": {"notes": ["a bond in the sheet has changed by over 10%, so the barriers only say where the free sheet's edges would lie"]}, "run_times": ["starting structure from the learned potential PET-MAD, 2 runs (102 to 120 atoms): 97 to 101 s each on 16 vCPUs (AMD EPYC).", "r²SCAN+rVV10 relaxation in our DFT code, 2 runs (102 to 120 atoms): 451 to 1,049 s each on 60 vCPUs (Intel Xeon).", "r²SCAN+rVV10 single point in our DFT code, 2 runs (102 to 120 atoms): 148 to 442 s each on 60 vCPUs (AMD EPYC).", "r²SCAN+rVV10 single points on the whole and its two parts in our DFT code, 2 runs (102 to 120 atoms): 246 to 561 s each on 60 vCPUs (Intel Xeon)."]}